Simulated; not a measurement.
{"formula": "Mg2MnGa3", "space_group": "Cmcm", "property": "electric field gradients and quadrupole couplings", "method": {"name": "r²SCAN", "program": "dft", "known_error": "In our tests on 74 crystals, none a known magnet or with a U, 83 quadrupole couplings lay typically 10% from the measured ones, but small ones can be far off, and in four salts with nearly degenerate d orbitals Fe's Mössbauer splittings were mostly 1.6 to 3 times too large."}, "notes": ["The gradients are for atoms at rest. Vzz is the tensor's principal value of largest size. A coupling is the size of eQVzz/h, for the isotope's tabulated quadrupole moment Q (Stone, IAEA, INDC(NDS)-0833, 2021). A site's number counts its element's sites in the structure's order.", "The gradients are those of the magnetic state, whose order, uneven filling of the orbitals or slight distortion can give a site a gradient or an asymmetry that the structure's symmetry forbids. Where it makes a site's atoms differ, the largest is given. An NQR line leaves out the hyperfine field of that order, which would split it.", "The remaining notes are on the crystal's structure and ground state.", "r²SCAN can give a metal moments that are too large, or that the real one lacks, and can choose the wrong order."], "caution": "Some of these results are doubtful; see the notes after them.", "structure": {"cell": {"a": 5.459, "b": 8.745, "c": 8.52}, "sites": [["Mg", "8f", 0, 0.3271, 0.0654], ["Mn", "4c", 0, 0.8411, 0.25], ["Ga", "4a", 0, 0, 0], ["Ga", "8g", 0.2344, 0.5895, 0.25]], "relaxed_in": "r²SCAN", "starting_structure": "a calculated one from the Materials Project"}, "values": {"sites": {"Mg": {"Vzz_1e21_V_per_m2": -0.4, "asymmetry": 0.45, "isotope": "25Mg", "quadrupole_coupling_size_MHz": 1.91, "highest_NQR_line_MHz": 0.553}, "Mn": {"Vzz_1e21_V_per_m2": -1.96, "asymmetry": 0.74, "isotope": "55Mn", "quadrupole_coupling_size_MHz": 15.7, "highest_NQR_line_MHz": 4.32}, "Ga1": {"Vzz_1e21_V_per_m2": -10.2, "asymmetry": 0.2, "Vzz_axis": "towards a neighbouring Mn", "isotope": "69Ga", "quadrupole_coupling_size_MHz": 42.2, "highest_NQR_line_MHz": 21.2}, "Ga2": {"Vzz_1e21_V_per_m2": -9.06, "asymmetry": 0.11, "Vzz_axis": "towards a neighbouring Mn", "isotope": "69Ga", "quadrupole_coupling_size_MHz": 37.4, "highest_NQR_line_MHz": 18.8}}}, "ground_state": {"method": "r²SCAN", "program": "dft", "energy_above_hull_meV_per_atom": 0, "magnetic_order": "antiferromagnetic"}, "notes_on_the_results": {"notes": ["By Löwdin's projections, Ga1's p orbital along the axis of Vzz holds 1.11 electrons, and the two across it 0.84 each on average; Ga2's p orbital along the axis of Vzz holds 1.07 electrons, and the two across it 0.87 each on average. These counts move charge from anions to cations, so they compare only between sites with like neighbours, and to about 0.03 electron. In our tests such counts followed large changes of a gradient, but not always those of about 10%.", "At Mg and Mn, a coarser mesh of k-points may change the gradient by up to a quarter, or by 0.04 × 10²¹ V/m² where it is small."]}, "run_times": {"this_property": ["r²SCAN single point with electric field gradients, 2 runs (12 atoms, spin-polarised): 48 s (500 k-points) and 1.7 min (960 k-points) on 16 vCPUs (AMD EPYC).", "r²SCAN single point (12 atoms, 500 k-points, spin-polarised): 63 s on 16 vCPUs (AMD EPYC).", "Together these used 57 vCPU-minutes."]}}